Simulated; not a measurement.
{"formula": "NaNbS6", "space_group": "Cc", "property": "spin–orbit splittings at the band edges", "method": {"name": "r²SCAN with spin–orbit coupling", "program": "dft", "known_error": "In our tests on 11 semiconductors with no atom heavier than tellurium, r²SCAN's split-off energies were typically 5% under the measured ones (in Carrier and Wei, arXiv:cond-mat/0403409), while its gaps are usually too narrow, and its spin splittings have had only one test against measurement (Sakano et al., arXiv:1205.3005)."}, "notes": ["The bands, and so the gap, were made self-consistent with spin–orbit coupling, with no atom moved.", "Coordinates of k are in the reciprocal axes of the conventional cell.", "The remaining notes are on the crystal's structure and ground state.", "The gap in r²SCAN is typically 20 to 30% too narrow, by our tests."], "values": {"r²SCAN_gap_without_the_coupling_eV": 1.87, "r²SCAN_gap_with_the_coupling_eV": 1.86, "valence_top_at": "near k = (0.5, 0, −0.02)", "conduction_bottom_at": "near k = (0.21, 0, 0.24)", "valence_spin_splitting_meV": 2, "conduction_spin_splitting_meV": 7}, "structure": {"cell": {"a": 7.547, "b": 12.801, "c": 7.237, "beta": 97.36}, "sites": [["Na", "4a", 0, 0.1685, 0], ["Nb", "4a", 0.0086, 0.4862, 0.2526], ["S", "4a", 0.1035, 0.3618, 0.517], ["S", "4a", 0.1598, 0.3907, 0.0101], ["S", "4a", 0.2576, 0.0268, 0.4687], ["S", "4a", 0.3117, 0.1402, 0.2825], ["S", "4a", 0.3347, 0.4707, 0.1999], ["S", "4a", 0.401, 0.1943, 0.826]], "relaxed_in": "r²SCAN", "starting_structure": "a calculated one from the Materials Cloud three-dimensional crystals database, as copied in the data set Massive Atomic Diversity"}, "ground_state": {"method": "r²SCAN", "program": "dft", "energy_above_hull_meV_per_atom": 0, "magnetic_order": "none"}, "notes_on_the_results": {"notes": ["Without the coupling, neither edge is a threefold level that lies clear of the other bands, so no split-off energy is given.", "Spins at the valence edge: the band's two branches lie 1.5 meV apart. The edge is a valley away from the k-points at which time reversal makes them meet, so it has no linear coefficient.", "Spins at the conduction edge: the band's two branches lie 7.0 meV apart. The edge is a valley away from the k-points at which time reversal makes them meet, so it has no linear coefficient. Of such points the band comes nearest to the edge at Γ, 64 meV higher, near which its branches part by 2αk, with α of 0.06 eV Å across [1 0 1] and next to nothing along it."]}, "run_times": {"this_property": ["r²SCAN+SOC single point with band energies (16 atoms, 30 k-points, with a search for the band edges over many further k-points): 56 s on 16 vCPUs (AMD EPYC)."]}}